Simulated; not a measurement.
{"formula": "NbW3Mo4", "space_group": "Pmmm", "property": "plasma frequency and Fermi velocity", "method": {"name": "r²SCAN", "program": "The DFT code and BoltzTraP2 26.3.1", "known_error": "In our tests on 28 metals, its plasma frequencies missed the measured ones by 13% in the median and were mostly too high, most of all in the magnets Fe and FeSn, at 1.7 and 2.6 times the measured."}, "notes": ["BoltzTraP2 interpolated the bands from 704 irreducible k-points. The sums over the Fermi surface are at 300 K, without spin–orbit coupling. The plasma frequency is Drude's, unscreened. All electrons are taken to have one mean free path λ, which isn't calculated. Correlations that make electrons heavier are left out."], "values": {"plasma_frequency_eV": 7.06, "rms_fermi_velocity_1e5_m_per_s": 8.35, "resistivity_times_mean_free_path_1e-16_ohm_m2": 8.6, "lowest_plasma_frequency_eV": 6.93, "highest_plasma_frequency_eV": 7.14, "resistivity_times_mean_free_path_along_best_axis_1e-16_ohm_m2": 8.41, "resistivity_times_mean_free_path_along_worst_axis_1e-16_ohm_m2": 8.93}, "structure": {"cell": {"a": 3.175, "b": 4.484, "c": 8.981}, "sites": [["Nb", "1a", 0, 0, 0], ["W", "1c", 0, 0, 0.5], ["W", "2r", 0, 0.5, 0.2517], ["Mo", "1f", 0.5, 0.5, 0], ["Mo", "1h", 0.5, 0.5, 0.5], ["Mo", "2s", 0.5, 0, 0.2546]], "relaxed_in": "r²SCAN", "starting_structure": "a calculated one from the Alexandria database"}, "ground_state": {"method": "r²SCAN", "program": "dft", "energy_above_hull_meV_per_atom": 5, "magnetic_order": "none"}, "notes_on_the_results": {"notes": ["The plasma frequency is 7.14 eV along b, 7.10 along a and 6.93 along c, with a root mean square of 7.06. On their own k-mesh, these sums have 0.44 states per eV and atom at the Fermi level.", "The resistivity times λ is 8.41 × 10⁻¹⁶ Ω m² along b, 8.49 along a and 8.93 along c, with a harmonic mean of 8.60."]}, "run_times": {"this_property": ["r²SCAN single point with band energies (8 atoms, 324 k-points, bands at 115 k-points): 14 s on 4 vCPUs (AMD EPYC).", "r²SCAN single point with band energies, 4 runs (8 atoms, 324 k-points): from 8 s (bands at 276 k-points) to 15 s (bands at 704 k-points) on 16 vCPUs (AMD EPYC), summing to 42 s.", "BoltzTraP2, band interpolation and Boltzmann transport, 3 runs (8 atoms): from 17 s (10 bands, 276 irreducible k-points) to 28 s (13 bands, 704 irreducible k-points) on 4 vCPUs (AMD EPYC), summing to 63 s.", "Together these used 16 vCPU-minutes."]}}